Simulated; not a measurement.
{"material": "amorphous SiO₂/largely crystalline HfO₂ with an oxide layer of Ca, at 3.6×10¹⁴ cations/cm²", "family": "thinner and thicker dipole layers between amorphous silica and largely crystalline hafnia", "design": {"dopant": "Ca", "codopant": null, "share": 50, "cations": 4}, "added_cations_1e14_per_cm2": {"Ca": 3.63}, "method": "Learned potentials made this structure. NEP89 quenched the two films, and PET-MAD relaxed them, and then, with every mass set to 25 u, melted the middle of the stack at 5000 K, held it at 3200 K for 4.5 ps, cooled it to 1400 K in 9 ps and then to 100 K, and relaxed it. r²SCAN at 500 eV (PAW, Γ point, dipole correction) then relaxed it for up to 12 steps, towards 0.12 eV/Å. Atoms tagged 0 stayed where the potentials put them, and those tagged 2 moved as one body. The undoped stacks' and crystalline oxides' values were calculated beforehand in the DFT code, with the same PAW files. A threshold shift is the vacuum step of a blank, which is the same stack with a layer of HfO₂, less this stack's. The blank's layer has as many cations as this one. What HSE06 adds to the blank is taken from a blank with eight. No cell was tested for whether bonds still join the silica to the hafnia.", "check_against_measurements": "At this dose the method failed its check. With La, Al and Y, mean shifts from the blank were 0.165 V off, where predicting no shift gives 0.166, though the three came out in the measured order. From the stack with no layer, which wasn't the check's zero, they were 0.05 V off. The measured values were interpolated or scaled from other doses, and the other elements and quantities are unchecked at this one. No measured shift was compared for Ca.", "limits": "There is no silicon channel, gate metal or fixed charge, and the layer was put at the interface by hand. The potentials have no explicit long-range electrostatics. PET-MAD's energies favour large dipoles more than r²SCAN's do, so it probably exaggerates differences between layers. The slab's free faces can set its gap. The melt's height is fixed by an assumed volume for each oxide, which the added thickness mostly repeats.", "note": "This is one small glass. Its step scatters from glass to glass by 0.6 to 1.2 V, depending on the layer, so only the mean of many is a prediction. A state's shares are as the DFT code divides it among the atoms, and another division would give other shares.", "zero_of_the_shifts": "The blank only adds HfO₂ to HfO₂, which should shift nothing, yet its vacuum step lies 0.21 ± 0.05 V from that of the stack with no layer, for an unknown cause. So the zero of these shifts is unsure by about that much, and those from the blank were mostly more negative than the measured ones.", "threshold_shift_of_all_cells_V": {"mean": -0.455, "standard_error": 0.08, "cells": 128, "mean_from_the_stack_with_no_layer": -0.241}, "r2SCAN": {"vacuum_step_hafnia_less_silica_eV": -0.013, "slab_gap_eV": 3.882, "highest_filled_state_shares": {"O": 0.95, "Si": 0.0, "Hf": 0.05, "Ca": 0.0}, "lowest_empty_state_shares": {"O": 0.38, "Si": 0.01, "Hf": 0.61, "Ca": 0.01}, "threshold_shift_V": -1.359, "largest_force_left_eV_per_angstrom": 0.109, "dopants": {"Ca": {"effective_coordination_number": 4.56, "oxygen_bond_angstrom": 2.317, "share_of_its_oxygens_on_Si": 0.62, "share_of_its_oxygens_on_Hf": 0.62}}, "Si_O_Si_bridges": 42, "oxygens_on_one_Si": 13, "O_O_bonds": 0}, "structure_from_the_learned_potentials": {"cell_angstrom": [10.5, 10.5, 27.0], "elements": "O O O O O O O O O Si O O Si Si O Si Si Si O O O O O O O Si O O O O O Si O O O O O O O O O O Si Si Si O Si O O O Si O O O Si Si O O Si Si Si O Si O Si Si O O Si O Si Si O Hf O O O O O O O Hf Hf O O O Hf Hf O Hf O O O Hf Hf O Hf O O O Hf O O O O O O Hf O O O O Hf O O Hf O Hf Hf O O O O Hf O Hf O O O O O Hf O Hf Hf O Hf Hf O Hf O Hf O O O Ca O O Ca Ca Ca O", "tags": "10010001001010111010110111011000110111100011001000000010111011111011000022212112122111212112221111111212121121222111112212211211122222122122212211111111", "positions_angstrom": [[1.713, 1.262, 10.394], [7.977, 2.748, 6.709], [0.426, 9.484, 7.292], [0.202, 8.923, 14.545], [2.584, 2.646, 5.582], [4.185, 0.449, 6.043], [9.515, 9.741, 5.105], [1.888, 5.831, 9.878], [2.039, 4.202, 7.608], [7.746, 1.691, 7.905], [9.417, 8.947, 12.312], [6.371, 1.012, 7.448], [2.619, 0.68, 9.226], [0.568, 9.525, 5.665], [7.416, 2.541, 12.044], [5.394, 5.317, 9.426], [2.444, 6.207, 11.385], [9.56, 9.828, 8.079], [4.276, 0.879, 9.574], [1.297, 8.131, 5.168], [8.328, 5.744, 10.168], [2.843, 9.53, 9.245], [8.597, 4.931, 5.468], [9.798, 3.524, 14.536], [7.776, 2.232, 9.456], [0.934, 1.508, 11.821], [0.085, 3.268, 6.08], [2.112, 7.858, 16.089], [5.74, 6.894, 9.663], [8.351, 9.051, 7.324], [9.152, 0.88, 7.909], [5.559, 10.349, 6.701], [0.744, 0.093, 12.628], [3.023, 4.892, 12.165], [2.138, 6.81, 7.343], [9.961, 2.049, 11.314], [9.836, 9.529, 9.64], [4.483, 2.741, 12.681], [1.842, 2.309, 12.868], [9.245, 4.48, 8.052], [2.243, 1.184, 7.734], [7.773, 6.522, 7.419], [0.145, 5.675, 17.11], [5.27, 7.598, 11.03], [9.147, 3.828, 6.543], [1.614, 5.299, 5.285], [4.546, 4.319, 12.345], [8.038, 7.598, 5.082], [1.598, 0.23, 5.332], [6.657, 4.666, 8.678], [1.607, 3.85, 6.09], [4.051, 5.562, 8.602], [10.165, 6.702, 6.448], [6.602, 9.758, 5.561], [8.366, 1.878, 10.959], [1.216, 6.734, 6.008], [8.893, 0.344, 14.092], [6.354, 7.057, 12.087], [4.472, 9.731, 9.314], [2.69, 1.112, 6.165], [7.881, 6.66, 11.47], [3.717, 7.276, 11.373], [8.814, 9.355, 10.886], [5.23, 9.218, 10.669], [10.034, 9.882, 13.464], [8.066, 5.465, 8.599], [5.202, 4.551, 10.846], [7.972, 0.243, 11.041], [8.619, 6.443, 6.046], [5.19, 9.317, 7.933], [2.451, 5.576, 8.356], [8.099, 9.102, 5.712], [5.464, 4.013, 20.101], [3.995, 7.513, 21.488], [2.699, 2.266, 21.863], [1.89, 2.136, 15.753], [5.141, 9.263, 21.914], [8.511, 2.23, 16.67], [6.892, 5.739, 18.292], [7.994, 4.014, 19.911], [5.39, 5.044, 13.53], [6.581, 5.763, 20.391], [1.33, 2.266, 20.388], [1.256, 4.463, 16.425], [9.566, 4.422, 17.385], [4.1, 9.378, 17.37], [1.332, 9.265, 20.386], [2.951, 3.572, 17.082], [10.393, 2.263, 21.915], [2.083, 0.508, 17.253], [8.6, 5.955, 12.707], [2.7, 9.268, 21.86], [2.698, 5.769, 21.862], [3.995, 0.513, 21.491], [7.572, 3.912, 17.638], [4.719, 0.276, 13.724], [10.466, 2.823, 16.203], [6.295, 7.419, 16.193], [6.442, 2.281, 18.266], [3.856, 1.626, 17.486], [7.607, 7.591, 17.745], [2.745, 7.515, 19.903], [9.6, 6.976, 17.726], [5.14, 5.762, 21.913], [1.352, 6.83, 12.353], [7.949, 5.766, 21.867], [6.331, 0.187, 16.09], [5.477, 0.507, 17.919], [0.214, 4.016, 20.101], [4.35, 7.686, 14.539], [0.216, 7.515, 20.1], [10.393, 9.265, 21.914], [9.246, 7.514, 21.493], [1.392, 9.175, 18.128], [1.421, 2.28, 18.146], [5.252, 5.883, 15.442], [2.925, 10.441, 15.327], [2.997, 7.46, 17.738], [3.994, 4.012, 21.491], [7.995, 0.515, 19.909], [3.912, 5.706, 17.012], [7.951, 2.267, 21.868], [7.996, 7.514, 19.909], [0.136, 8.408, 16.534], [1.396, 6.112, 18.193], [6.582, 2.265, 20.393], [6.627, 9.294, 18.352], [0.016, 0.428, 16.502], [6.768, 4.555, 15.907], [2.744, 0.515, 19.905], [5.467, 0.515, 20.101], [9.247, 0.513, 21.492], [0.216, 0.515, 20.097], [1.33, 5.766, 20.387], [3.313, 1.858, 14.235], [5.141, 2.264, 21.918], [6.583, 9.264, 20.391], [8.446, 0.356, 16.012], [5.469, 7.514, 20.1], [9.245, 4.014, 21.495], [7.95, 9.267, 21.866], [4.756, 9.458, 15.302], [2.742, 4.015, 19.907], [10.392, 5.765, 21.916], [0.034, 6.478, 15.657], [2.254, 8.302, 13.816], [7.957, 8.067, 10.59], [3.974, 3.445, 15.378], [0.101, 5.462, 13.671], [7.658, 4.02, 13.753], [5.65, 1.039, 11.818], [8.647, 8.972, 16.559]]}, "structure_after_r2SCAN": {"cell_angstrom": [10.5, 10.5, 27.0], "elements": "O O O O O O O O O Si O O Si Si O Si Si Si O O O O O O O Si O O O O O Si O O O O O O O O O O Si Si Si O Si O O O Si O O O Si Si O O Si Si Si O Si O Si Si O O Si O Si Si O Hf O O O O O O O Hf Hf O O O Hf Hf O Hf O O O Hf Hf O Hf O O O Hf O O O O O O Hf O O O O Hf O O Hf O Hf Hf O O O O Hf O Hf O O O O O Hf O Hf Hf O Hf Hf O Hf O Hf O O O Ca O O Ca Ca Ca O", "tags": "10010001001010111010110111011000110111100011001000000010111011111011000022212112122111212112221111111212121121222111112212211211122222122122212211111111", "positions_angstrom": [[1.651, 1.311, 10.326], [7.977, 2.748, 6.709], [0.426, 9.484, 7.292], [0.011, 9.231, 14.456], [2.584, 2.646, 5.582], [4.185, 0.449, 6.043], [9.515, 9.741, 5.105], [1.822, 5.863, 9.825], [2.039, 4.202, 7.608], [7.746, 1.691, 7.905], [9.199, 8.988, 12.286], [6.371, 1.012, 7.448], [2.596, 0.692, 9.223], [0.568, 9.525, 5.665], [7.316, 2.608, 11.984], [5.392, 5.318, 9.415], [2.377, 6.273, 11.32], [9.56, 9.828, 8.079], [4.251, 0.894, 9.551], [1.297, 8.131, 5.168], [8.345, 5.783, 10.148], [2.82, 9.543, 9.248], [8.597, 4.931, 5.468], [9.629, 3.621, 14.318], [7.708, 2.308, 9.401], [0.795, 1.624, 11.691], [0.085, 3.268, 6.08], [1.866, 8.087, 15.881], [5.757, 6.886, 9.652], [8.351, 9.051, 7.324], [9.152, 0.88, 7.909], [5.559, 10.349, 6.701], [0.476, 0.206, 12.424], [2.875, 4.909, 12.065], [2.138, 6.81, 7.343], [9.871, 2.226, 11.151], [9.844, 9.557, 9.64], [4.375, 2.792, 12.626], [1.701, 2.389, 12.752], [9.245, 4.48, 8.052], [2.243, 1.184, 7.734], [7.773, 6.522, 7.419], [-0.136, 5.877, 16.855], [5.254, 7.609, 10.999], [9.147, 3.828, 6.543], [1.614, 5.299, 5.285], [4.404, 4.361, 12.264], [8.038, 7.598, 5.082], [1.598, 0.23, 5.332], [6.657, 4.666, 8.678], [1.607, 3.85, 6.09], [4.051, 5.562, 8.602], [10.165, 6.702, 6.448], [6.602, 9.758, 5.561], [8.276, 1.97, 10.9], [1.216, 6.734, 6.008], [8.612, 0.53, 13.878], [6.371, 7.158, 12.06], [4.451, 9.743, 9.303], [2.69, 1.112, 6.165], [7.883, 6.757, 11.406], [3.703, 7.254, 11.263], [8.733, 9.41, 10.813], [5.206, 9.228, 10.643], [9.779, 10.063, 13.335], [8.066, 5.465, 8.599], [5.138, 4.536, 10.804], [7.924, 0.32, 10.93], [8.619, 6.443, 6.046], [5.19, 9.317, 7.933], [2.451, 5.576, 8.356], [8.099, 9.102, 5.712], [5.127, 4.297, 19.829], [3.657, 7.798, 21.216], [2.362, 2.55, 21.591], [1.655, 2.34, 15.556], [4.804, 9.547, 21.642], [8.185, 2.492, 16.407], [6.558, 6.015, 18.024], [7.657, 4.299, 19.639], [5.207, 5.186, 13.384], [6.244, 6.047, 20.12], [0.993, 2.55, 20.116], [0.987, 4.689, 16.148], [9.309, 4.624, 17.158], [3.839, 9.576, 17.201], [0.994, 9.549, 20.114], [2.671, 3.834, 16.889], [10.055, 2.547, 21.643], [1.807, 0.758, 17.068], [8.601, 6.058, 12.641], [2.363, 9.552, 21.589], [2.361, 6.053, 21.59], [3.657, 0.797, 21.219], [7.309, 4.178, 17.411], [4.478, 0.275, 13.544], [10.21, 2.988, 16.045], [5.926, 7.76, 15.952], [6.135, 2.568, 17.996], [3.562, 1.883, 17.291], [7.303, 7.855, 17.499], [2.407, 7.799, 19.632], [9.258, 7.146, 17.464], [4.802, 6.046, 21.642], [1.292, 6.96, 12.246], [7.612, 6.05, 21.596], [6.056, 0.434, 15.841], [5.202, 0.789, 17.658], [-0.123, 4.3, 19.83], [4.045, 7.79, 14.304], [-0.122, 7.8, 19.829], [10.056, 9.549, 21.642], [8.908, 7.799, 21.222], [1.088, 9.428, 17.888], [1.118, 2.567, 17.912], [4.972, 6.082, 15.241], [2.714, 10.64, 15.193], [2.746, 7.7, 17.518], [3.656, 4.296, 21.22], [7.657, 0.799, 19.637], [3.636, 5.919, 16.818], [7.614, 2.551, 21.597], [7.659, 7.798, 19.638], [-0.136, 8.582, 16.365], [1.085, 6.368, 17.93], [6.245, 2.549, 20.122], [6.346, 9.573, 18.086], [-0.289, 0.76, 16.328], [6.576, 4.874, 15.684], [2.407, 0.799, 19.633], [5.129, 0.799, 19.83], [8.91, 0.797, 21.22], [-0.122, 0.799, 19.826], [0.992, 6.05, 20.116], [3.137, 1.979, 14.145], [4.804, 2.548, 21.646], [6.245, 9.548, 20.119], [8.167, 0.601, 15.8], [5.131, 7.798, 19.829], [8.907, 4.298, 21.223], [7.613, 9.551, 21.595], [4.552, 9.519, 15.156], [2.405, 4.299, 19.635], [10.054, 6.049, 21.644], [-0.215, 6.704, 15.418], [2.009, 8.591, 13.627], [7.916, 8.117, 10.437], [3.744, 3.674, 15.216], [0.109, 5.494, 13.573], [7.53, 4.204, 13.634], [5.566, 1.091, 11.797], [8.399, 9.22, 16.352]]}, "run_times": ["melt and quench of 2 cells with the learned potential PET-MAD, 64 runs (152 atoms): 1,801 to 5,402 s each on 4 vCPUs (AMD EPYC, Intel Xeon).", "r²SCAN relaxation, 128 runs (152 atoms): 85 to 883 s each on 16 vCPUs (AMD EPYC, Intel Xeon).", "HSE06 single point, 4 runs (152 atoms): 352 to 643 s each on 16 vCPUs (AMD EPYC, Intel Xeon)."]}